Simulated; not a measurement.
{"film": "Rh", "face": "Rh(211)", "precursor": "Rh(acac)3", "co_reactants": ["CH3OH"], "abbreviations": {"Hacac": "acetylacetone (enol), C5H8O2", "acac": "acetylacetonate, C5H7O2"}, "about": "A calculated cycle of thermal atomic layer deposition (ALD), in growth on one face of the film itself, so it says nothing of nucleation on another material. Its values are calculated, and use a measurement only where they say so. The precursor and the process may never have been tried, and volatility wasn't calculated. * marks an adsorbed species, (g) a gas and (s) a solid. Formulas show which atoms are joined, and no multiple bonds.", "caveat": "In rev-vdW-DF2's tests of this slab with Cl, CO and an adatom, a finer k-mesh than the energies' moved an energy of adsorption by up to 0.02 eV (1.3%), a wider cell (where the site was the same) by 0.006 eV (0.4%), and more held layers by 0.03 eV (1.7%), where the percentages are of those energies' mean size. The clean slab has no moment in rev-vdW-DF2, but r²SCAN+rVV10 has a magnetic state that is 2 meV an atom lower, which isn't used.", "series": ["Thermal ALD on Rh(211) with CH3OH, in which the metal's precursor changes", "Thermal ALD on Rh(211) from Rh(acac)3, in which the co-reactant changes", "Thermal ALD from Rh(acac)3 and CH3OH, in which the film or its face changes"], "conditions": "Rh(acac)3 at 10 Pa for 2 s, then CH3OH at 100 Pa for 10 s, each followed by 5 s in vacuum.", "method": {"slab": "The slab was cut from the crystal at rev-vdW-DF2's lattice (a = 3.811 Å), and is 8.4 Å thick, with its lowest 50% of atoms held. It has (111) terraces three atoms wide, between (100) steps.", "dft": "Plane-wave PAW DFT in our DFT code. Each adsorbed fragment and each step was calculated alone on a slab about 11 to 14 Å wide. Learned potentials proposed poses and paths, and rev-vdW-DF2 gave the structures and the adsorbates' harmonic vibrations. r²SCAN+rVV10, optB88-vdW and RPBE are single points on those. optB88-vdW is close kin to rev-vdW-DF2, so their agreement shows little. RPBE has no dispersion, and can leave a molecule unbound on those structures, which acts as a false barrier to its landing, so its kinetics means little for bulky precursors. r²SCAN+rVV10 would make this slab a magnet, so for states with a moment it ran without spin, and rev-vdW-DF2's change with spin was added. ", "network": "The steps were listed by rule: the loss of each ligand, the scissions of small fragments, chosen transfers of H and of ligands, and the ways to volatile products. A step outside that list may be faster. A metal complex or silane that any of our cycles doses is taken only in the pose in which it lands, even where a step makes it on the face. Some have a form that is lower by 0.2 to about 2 eV, so such a step can be far too slow. A larger ligand breaks down only by the one or two routes that a rough search with the learned potential PET-MAD found easiest, and takes H in one order. That choice matters: for one Ru precursor, adding other cycles' carbon fragments cut the growth 7 to 600 times, and the precursor's own deposition thousands of times.", "rates": "Harmonic transition-state theory, on the adsorbates' own modes less a saddle's lowest, with those under 50 cm⁻¹ raised to that, and ideal gases with their full entropy. There's no tunnelling, and equivalent paths count once. Diffusion and a molecule's landing in its adsorbed state are assumed to have no barrier. An atom joins or leaves a solid, with no barrier, as a bare adatom. On a flat face a lone one usually lies well above the solid, so the last ligand may leave more easily at a real step or island. A metal atom can also do so with one of the face's O, as at a kink, and in a further run with one halogen. Either can give etching, which may or may not be real. Where DFT's layers of a compound film's own elements, or of Al or Zn, gather into islands, atoms also pass straight between those and the solids, which can speed etching as well as growth, though a step's values are a lone adatom's. Other atoms first have to leave theirs.", "simulation": "Our own mean-field rate equations, with 15 sites a nm² and nothing fitted to measurements, ran from the clean face for up to 100 cycles. Residues can go on building up for thousands, so even a growth that isn't marked as still changing may later fall, or stop. By-products never return, one with a metal, Si or B but no C or H leaves no faster than its vapour pressure in that functional allows (where it isn't also a reactant, and the calculated solids and 100 Pa of O2 can make it up; RPBE's is often many powers of ten above the others', and can give false etching), and the face keeps its structure. In a cycle, residues stay on top and block the face, and a solid that their chemical potentials favour is only noted. The precursor was also run by itself, on the steps that all its cycles on this face share, and once more with its metal's carbides, nitrides, oxides and phosphides free to grow and one atomic layer of the film within reach. Any carbon of its own can also become graphite, with no barrier, in a third such run, and in no other. In those three its own O, and its N except on a nitride, are crowded as its other fragments are. No other solid has a surface of its own, so the model can miss the growth of an oxide that ends a real window. The cycles ended sooner only where they repeated exactly, or were very slow to integrate. Any others are marked as still changing if their deposit varied by over 5% plus 0.005 atoms a nm² in the last 30, unless they swing. A swing's mean can depend on the time steps. Bare foreign adatoms that are under 1e-20 a site name no solid, unless the face also holds islands of them, or bare carbon chains.", "crowding": "A fragment's binding weakens as in DFT's layers of it, or of one with the same two or more atoms other than H, and steeply beyond the densest, which a small cell can make too sharp for a large ligand. Any other, and NH3, is raised by the layer's spreading pressure times its van der Waals footprint, and if it's volatile by at most its binding. Any attraction in DFT's layers is left out, unless single atoms gather into islands. A gas with a calculated vapour pressure counts as volatile above 1e-4 Pa, a sharp switch that can itself start or stop the growth. Only this cycle's own layers lend their curves, so another cycle on this face may crowd the same fragment differently. A molecule that may lie on top of the layer takes almost no room, so one that evaporates slowly can pile up past a layer. A metal complex's saddle is raised as its reactants are, and any other by the mean of its two sides. There are no hydrogen bonds between unlike species, so NH3 and H2O are hindered too much. In 5678 of our rev-vdW-DF2 calculations of a fragment or a saddle in a layer of another, made after this rule was chosen, the mean rise was 0.52 eV, and 0.80 eV by this rule, whose mean error was 0.50 eV (77% of the rises' mean size). 40% of those layers were of O, CO, Cl or F, and 75% on pure metals. A full layer can jam, since a step's products need their whole size in it, which can give a false lack of growth. Growth can be very sensitive to those sizes: making one residue 7% smaller cut one cycle's a hundredfold, and giving fragments that differ only in H their own sizes, in place of one, moved some onsets by over 200 K, in several functionals alike. The model also assumes that H crowds only H, that bare metal atoms crowd only each other, that a co-reactant's own O, N, halogen, Si, B, Al or Zn species crowd only each other (but for O beside a halide or oxide precursor), and that all the rest crowd each other. In DFT's layers those groups do crowd each other. The assumption stands in for a real layer's defects and for reactions on top of it, so the groups' amounts can add up to more than a real face holds. One further run has a single group. Where a layer was calculated in two cells, and its lone fragment binds more strongly in the wider one than in the narrower, that gain is left out, as is any smaller repulsion."}, "checks_against_measurements": ["This model missed our pass mark against published processes (70% of each outcome right, and temperatures within 50 K, better than guessing their median and 75% in order). So did an earlier version, whose cases guided its changes. It ran at its own doses, on flat faces, and is fitted to no case, but wasn't built blind to any. Growth counted, self-limited or not, at any temperature that the paper tried, unless one foreign solid stayed favoured. The figures are rev-vdW-DF2's. Its new cases are too few for a pass. Of 6 processes that grew the metal, it grew it in 3, but all of those are just old cases with one more dose. In 6 that grew an oxide or a nitride, it grew no metal, but nothing else either. For 7 precursors, its temperatures of decomposition were a mean 219 K from the published ones (42% of the absolute temperature; +162 K with its sign), or 120 K (23%; +40 K) if their carbon can become graphite, against 85 K for guessing their median. Many of the published ones are only upper bounds, and one is disputed. On the old cases, which are no test of the changes, it grew the metal in 19 of the 24 that did (RPBE in 4, and rev-vdW-DF2 in 2 if every adsorbate crowds every other), and wrongly in 3 of the 11 that didn't. It was off by 78 K (16%; +58 K) in 18 lowest reported temperatures of growth, against 47 K for guessing, and by 267 K (50%; +255 K) in 8 of decomposition, or 126 K (24%; +37 K) with graphite, against 86 K. Temperatures outside 50 to 650 °C count as those ends, and without graphite 9 of the 15 precursors didn't decompose below 650 °C. Most of the processes that grew the metal burn the ligands of Ru, Rh or Ir, and none confirms the model's growth from a chloride, or of a silicide or an aluminide.", "Against the tabulated enthalpies of 26 whole reactions of 12 precursors (halides, carbonyls and RuO₄), for each molecule of precursor, the mean absolute error was 1.57 eV (47% of the mean size) in rev-vdW-DF2, 1.59 (47%) in r²SCAN+rVV10, 1.94 (57%) in optB88-vdW and 1.76 (52%) in RPBE. Every one was too far uphill in every method, so the methods' spread doesn't show this error. VASP repeated three of them in all but RPBE, and was a further 0.05 to 0.36 eV uphill (2% to 13% of the error). In rev-vdW-DF2, 93 differences between them of over 0.3 eV (5.1 on average) were 15% off, and 95% had the right sign. So rev-vdW-DF2 missed our pass mark (0.5 eV and 15%). For 3 that burn two precursors' ligands, the mean absolute error was 5.53 eV (8.9% of the mean size) in rev-vdW-DF2, 4.46 (7.1%) in r²SCAN+rVV10, 5.67 (9.1%) in optB88-vdW and 4.88 (7.8%) in RPBE. So rev-vdW-DF2 missed our pass mark (the same).", "Against 15 barriers of small molecules on Ru, Rh, Ir and NiAl, derived from measurements (three are those of functionals that match molecular beams, one of them RPBE), the mean absolute error was 0.41 eV (46% of the mean size) in rev-vdW-DF2, 0.50 (55%) in r²SCAN+rVV10, 0.35 (39%) in optB88-vdW and 0.16 (18%) in RPBE. On average rev-vdW-DF2 put the 7 from the gas 0.56 eV (77%) too low, the 5 splittings on the surface 0.29 eV (31%) too low and the 3 recombinations 0.28 eV (22%) too high. In rev-vdW-DF2, 29 differences between them of over 0.2 eV (0.87 on average) were 58% off, and 86% had the right sign. So rev-vdW-DF2 missed our pass mark (0.2 eV and 25%, with differences under 50% off and 85% right in sign). RPBE met it. Trends between faces are barely tested. No measured case had a halogen, a precursor or a large ligand, or was on Mo or a silicide.", "Against 9 binding energies of H, O and small molecules on Ru, Rh and Ir, derived from measurements, the mean absolute error was 0.33 eV (29% of the mean size) in rev-vdW-DF2, 0.49 (43%) in r²SCAN+rVV10, 0.33 (29%) in optB88-vdW and 0.29 (25%) in RPBE. In rev-vdW-DF2, all of them were too strong. RPBE's error is mostly that of NH₃ and two alkanes, which it binds too weakly or not at all. In rev-vdW-DF2, 7 differences between them of over 0.2 eV (0.61 on average) were 25% off, and 100% had the right sign. So rev-vdW-DF2 missed our pass mark (0.2 eV and 25%, with differences under 50% off and 85% right in sign). Trends between faces are barely tested. No measured case had a halogen, a precursor or a large ligand, or was on Mo or a compound."], "this_network": {"fragments": 56, "steps": {"with a saddle": 83, "with no saddle on their lowest proposed path": 1, "with an estimated top": 1}, "layers": 11}, "how_steps_are_given": "Each functional's list is the reaction energy and the barrier (electronic, in eV), and log10 of the rate constant per second at 200, 300 and 400 °C. All are for the bare face, and count from reactants that lie apart, so crowding changes them. A rate is the constant times each reactant's coverage, and a landing's is for one site at its dose's pressure. The bonds and the prefactor are rev-vdW-DF2's, and the prefactor goes with the electronic barrier at 300 °C. The lists of fastest steps rank only scissions, chosen transfers and desorption, and not additions or most other reverse steps, which may be faster.", "cycle": {"simulation": "rev-vdW-DF2's at 400 °C", "outcome": "no growth of Rh, with solid C favoured", "route": "A closed route for one unit of film, which doesn't run at any useful rate. It's pieced together from the commonest steps in any of that simulation's cycles, with a preference for taking up a co-reactant and for ordinary by-products.", "net": {"reaction": "Rh(acac)3(g) + 3/2 CH3OH(g) → Rh(s) + 3 Hacac(g) + 3/2 HCHO(g)", "electronic energy, and free energy at 200, 300 and 400 °C with each gas at 1 bar, in eV": {"rev-vdW-DF2": [0.92, -1.08, -1.44, -1.79], "r²SCAN+rVV10": [1.43, -0.58, -0.93, -1.28], "optB88-vdW": [1.21, -0.79, -1.15, -1.5], "RPBE": [0.31, -1.69, -2.05, -2.4]}, "agreement": "The functionals agree on the sign at 300 °C, where they differ by up to 1.12 eV, or 80% of its mean size.", "by_other_methods": {"about": "Enthalpy at 298 K, partly from measurement. The gases and the solid's free atoms are in each method, in Gaussians, with rev-vdW-DF2's vibrations. The atoms condense by their elements' measured enthalpies of sublimation (CRC Handbook, 2000), and a compound forms from its elements in rev-vdW-DF2. It has no spin–orbit coupling, whose lowering of a heavy atom would put deposition further downhill. No rate or simulation uses it. Against the tabulated enthalpies of 12 reductions of gaseous halides and oxides by H₂, the mean absolute error was 0.46 eV (20% of the mean size) in ωB97M-V, 0.55 (23%) in ωB97M(2) and 0.35 (15%) in CCSD(T). So ωB97M-V missed our pass mark (0.5 eV and 15%). On the 26 reactions by which the slabs' methods were checked, the mean absolute error was 0.72 eV (21% of the mean size) in ωB97M-V, 0.85 (25%) in ωB97M(2) and 0.32 (9.4%) in CCSD(T). On the 3 that burn ligands, the mean absolute error was 1.68 eV (2.7% of the mean size) in ωB97M-V, 1.68 (2.7%) in ωB97M(2) and 0.32 (2.1%) in CCSD(T) (on the 1 that gave a value). No scored case had Rh or Ir.", "enthalpy_at_25_°C_eV": {"ωB97M-V": 0.32, "ωB97M(2)": 0.83}}}, "doses": [{"dose": "Rh(acac)3", "sum": "Rh(acac)3(g) + 3 CHC* → Rh(s) + 3 Hacac(g) + 3 C2*", "steps": [{"step": "Rh(acac)3(g) → Rh(acac)3*", "rev-vdW-DF2": [-2.83, 0.0, 3.6, 3.6, 3.5], "r²SCAN+rVV10": [-3.49, 0.0, 3.6, 3.6, 3.5], "optB88-vdW": [-2.98, 0.0, 3.6, 3.6, 3.5], "RPBE": [0.02, 0.02, -4.7, -4.6, -4.5]}, {"step": "Rh(acac)3* → Rh(CH3C(O)CHC(CH2)O)(acac)2* + H*", "rev-vdW-DF2": [-1.73, 0.41, 9.2, 9.6, 9.9], "r²SCAN+rVV10": [-2.12, 0.23, 11.2, 11.3, 11.3], "optB88-vdW": [-1.65, 0.62, 7.0, 7.8, 8.3], "RPBE": [-0.1, 1.32, -0.4, 1.7, 3.2], "bonds_at_the_saddle": "C–H 1.44 Å", "log10_prefactor": 13.2}, {"step": "Rh(CH3C(O)CHC(CH2)O)(acac)2* → Rh(acac)2* + CH3C(O)CHC(CH2)O*", "rev-vdW-DF2": [-0.88, 0.84, 6.5, 8.0, 9.0], "r²SCAN+rVV10": [-0.84, 1.09, 3.7, 5.7, 7.1], "optB88-vdW": [-0.67, 0.81, 6.7, 8.2, 9.2], "RPBE": [-1.24, 0.36, 11.6, 12.2, 12.6], "bonds_at_the_saddle": "Rh–O 2.71 Å", "log10_prefactor": 15.3}, {"step": "Rh(acac)2* → Rh(acac)* + acac*", "rev-vdW-DF2": [-0.3, 0.53, 7.8, 8.8, 9.5], "r²SCAN+rVV10": [-0.34, 0.5, 8.2, 9.1, 9.8], "optB88-vdW": [-0.27, 0.45, 8.8, 9.6, 10.2], "RPBE": [-0.4, 0.63, 6.8, 8.0, 8.8], "bonds_at_the_saddle": "Rh–O 3.05 Å", "log10_prefactor": 13.5}, {"step": "CHC* → C2* + H*", "times": "3", "rev-vdW-DF2": [0.39, 1.05, 3.4, 5.1, 6.4], "r²SCAN+rVV10": [0.32, 1.05, 3.4, 5.2, 6.4], "optB88-vdW": [0.44, 1.11, 2.7, 4.6, 5.9], "RPBE": [0.48, 1.13, 2.5, 4.5, 5.8], "bonds_at_the_saddle": "C–H 1.56 Å", "log10_prefactor": 14.4}, {"step": "Rh(acac)* + H* → Rh* + Hacac*", "note": "Its top is the highest of several saddles.", "rev-vdW-DF2": [0.27, 1.02, 2.9, 4.7, 6.0], "r²SCAN+rVV10": [0.37, 1.16, 1.5, 3.6, 5.0], "optB88-vdW": [0.28, 1.07, 2.5, 4.4, 5.7], "RPBE": [0.16, 1.08, 2.3, 4.2, 5.5], "bonds_at_the_saddle": "Rh–O 2.01 Å, O–H 1.53 Å", "log10_prefactor": 13.7}, {"step": "CH3C(O)CHC(CH2)O* + H* → acac*", "rev-vdW-DF2": [0.22, 0.78, 5.0, 6.4, 7.4], "r²SCAN+rVV10": [0.31, 0.83, 4.4, 5.9, 7.0], "optB88-vdW": [0.15, 0.82, 4.5, 6.0, 7.1], "RPBE": [-0.04, 0.78, 5.0, 6.4, 7.5], "bonds_at_the_saddle": "C–H 1.45 Å", "log10_prefactor": 13.3}, {"step": "acac* + H* → Hacac*", "times": "2", "rev-vdW-DF2": [0.25, 0.98, 2.7, 4.4, 5.7], "r²SCAN+rVV10": [0.34, 1.08, 1.6, 3.6, 4.9], "optB88-vdW": [0.28, 1.02, 2.3, 4.1, 5.4], "RPBE": [0.22, 1.14, 1.0, 3.1, 4.5], "bonds_at_the_saddle": "O–H 1.37 Å", "log10_prefactor": 13.1}, {"step": "Hacac* → Hacac(g)", "times": "3", "rev-vdW-DF2": [2.0, 2.0, -2.4, 1.2, 3.7], "r²SCAN+rVV10": [2.43, 2.43, -6.9, -2.5, 0.5], "optB88-vdW": [2.03, 2.03, -2.6, 1.1, 3.6], "RPBE": [0.49, 0.49, 13.0, 13.1, 13.1], "log10_prefactor": 18.9}, {"step": "Rh* → Rh(s)", "reaction_energy_eV": {"rev-vdW-DF2": -0.4, "r²SCAN+rVV10": -0.39, "optB88-vdW": -0.38, "RPBE": -0.34}}]}, {"dose": "CH3OH", "sum": "3/2 CH3OH(g) + 3 C2* → 3/2 HCHO(g) + 3 CHC*", "steps": [{"step": "CH3OH(g) → CH3OH*", "times": "3/2", "rev-vdW-DF2": [-0.82, 0.0, 5.2, 5.1, 5.1], "r²SCAN+rVV10": [-0.98, 0.0, 5.2, 5.1, 5.1], "optB88-vdW": [-0.85, 0.0, 5.2, 5.1, 5.1], "RPBE": [-0.2, 0.0, 3.8, 3.7, 3.6]}, {"step": "CH3OH* → CH3O* + H*", "times": "3/2", "rev-vdW-DF2": [-0.51, 0.51, 9.2, 9.9, 10.3], "r²SCAN+rVV10": [-0.6, 0.54, 9.0, 9.6, 10.1], "optB88-vdW": [-0.51, 0.58, 8.6, 9.3, 9.8], "RPBE": [-0.41, 0.71, 7.1, 8.1, 8.8], "bonds_at_the_saddle": "O–H 1.38 Å", "log10_prefactor": 14.4}, {"step": "CH3O* → HCHO* + H*", "times": "3/2", "rev-vdW-DF2": [-0.07, 0.63, 7.6, 8.5, 9.1], "r²SCAN+rVV10": [-0.11, 0.61, 7.8, 8.6, 9.2], "optB88-vdW": [0.01, 0.74, 6.4, 7.4, 8.2], "RPBE": [0.0, 0.74, 6.4, 7.5, 8.2], "bonds_at_the_saddle": "C–H 1.45 Å", "log10_prefactor": 14.0}, {"step": "HCHO* → HCHO(g)", "times": "3/2", "rev-vdW-DF2": [1.44, 1.44, 1.8, 4.4, 6.1], "r²SCAN+rVV10": [1.66, 1.66, -0.6, 2.4, 4.4], "optB88-vdW": [1.42, 1.42, 2.0, 4.5, 6.3], "RPBE": [0.83, 0.83, 8.3, 9.7, 10.7], "log10_prefactor": 17.0}, {"step": "C2* + H* → CHC*", "times": "3", "rev-vdW-DF2": [-0.39, 0.66, 6.0, 7.2, 8.1], "r²SCAN+rVV10": [-0.32, 0.73, 5.3, 6.6, 7.6], "optB88-vdW": [-0.44, 0.67, 5.9, 7.2, 8.0], "RPBE": [-0.48, 0.65, 6.1, 7.3, 8.2], "bonds_at_the_saddle": "C–H 1.56 Å", "log10_prefactor": 13.1}]}]}, "competing_reactions": {"fastest_steps_of_each_reactant_and_ligand": {"Rh(acac)3*": [{"step": "Rh(acac)3* → Rh(CH3C(O)CHC(CH2)O)(acac)2* + H*", "values": "as above"}, {"step": "Rh(acac)3* → Rh(acac)2* + acac*", "note": "Its top is the highest of several saddles.", "rev-vdW-DF2": [-2.4, 1.03, 2.1, 3.8, 5.0], "r²SCAN+rVV10": [-2.65, 0.88, 3.7, 5.1, 6.2], "optB88-vdW": [-2.17, 1.08, 1.5, 3.4, 4.7], "RPBE": [-1.37, 2.02, -8.5, -5.0, -2.4], "log10_prefactor": 12.8}, {"step": "Rh(acac)3* + H* → Rh(acac)2* + Hacac*", "note": "Its top is the highest of several saddles.", "rev-vdW-DF2": [-2.14, -2.1, 0.5, 2.4], "r²SCAN+rVV10": [-2.31, 1.63, -3.2, -0.4, 1.6], "optB88-vdW": [-1.9, 1.59, -2.8, 0.0, 1.9], "RPBE": [-1.15, 2.12, -8.5, -4.8, -2.1], "log10_prefactor": 13.9}, {"step": "Rh(acac)3* → Rh(acac)3(g)", "rev-vdW-DF2": [2.83, 2.83, -9.1, -3.9, -0.2], "r²SCAN+rVV10": [3.49, 3.49, -16.1, -9.7, -5.2], "optB88-vdW": [2.98, 2.98, -10.8, -5.2, -1.4], "RPBE": [-0.02, 0.0, 13.0, 13.1, 13.1], "log10_prefactor": 21.0}], "CH3OH*": [{"step": "CH3OH* → CH3O* + H*", "values": "as above"}, {"step": "acac* + CH3OH* → Hacac* + CH3O*", "rev-vdW-DF2": [-0.26, 0.34, 9.1, 9.5, 9.8], "r²SCAN+rVV10": [-0.26, 0.33, 9.2, 9.6, 9.9], "optB88-vdW": [-0.23, 0.33, 9.2, 9.6, 9.9], "RPBE": [-0.19, 0.78, 4.4, 5.6, 6.5], "bonds_at_the_saddle": "O–H 1.29 Å, O–H 1.15 Å", "log10_prefactor": 12.5}, {"step": "CH3OH* → CH3OH(g)", "rev-vdW-DF2": [0.82, 0.82, 7.8, 9.1, 10.0], "r²SCAN+rVV10": [0.98, 0.98, 6.0, 7.7, 8.8], "optB88-vdW": [0.85, 0.85, 7.4, 8.8, 9.8], "RPBE": [0.2, 0.2, 13.0, 13.1, 13.1], "log10_prefactor": 16.3}], "acac*": [{"step": "acac* + CH3OH* → Hacac* + CH3O*", "values": "as above"}, {"step": "acac* → CH3C(O)CHC(CH2)O* + H*", "rev-vdW-DF2": [-0.22, 0.56, 7.7, 8.5, 9.0], "r²SCAN+rVV10": [-0.31, 0.52, 8.1, 8.8, 9.3], "optB88-vdW": [-0.15, 0.68, 6.4, 7.4, 8.2], "RPBE": [0.04, 0.82, 4.9, 6.2, 7.1], "bonds_at_the_saddle": "C–H 1.45 Å", "log10_prefactor": 13.4}]}, "the_precursor_alone": {"about": "One dose and purge of the precursor on the clean face at 400 °C, in rev-vdW-DF2's simulation.", "gases_given_off_less_taken_up_per_nm2": {"H2(g)": 9.9, "CO(g)": 5.7, "Rh(acac)3(g)": -0.94}, "left_on_each_nm2": {"C*": 4.1, "C2*": 2.2}, "one_of_its_routes": "Rh(acac)3(g) → Rh(s) + 6 CO(g) + 21/2 H2(g) + 9 C*", "steps": [{"step": "Rh(acac)3(g) → Rh(acac)3*", "values": "as above"}, {"step": "Rh(acac)3* → Rh(CH3C(O)CHC(CH2)O)(acac)2* + H*", "values": "as above"}, {"step": "Rh(CH3C(O)CHC(CH2)O)(acac)2* → Rh(acac)2* + CH3C(O)CHC(CH2)O*", "values": "as above"}, {"step": "Rh(acac)2* → Rh(acac)* + acac*", "values": "as above"}, {"step": "Rh(acac)* → Rh(CH3C(O)CHC(CH2)O)* + H*", "rev-vdW-DF2": [-0.56, 0.42, 9.5, 10.0, 10.4], "r²SCAN+rVV10": [-0.66, 0.42, 9.6, 10.1, 10.5], "optB88-vdW": [-0.5, 0.51, 8.6, 9.3, 9.8], "RPBE": [-0.29, 0.55, 8.2, 9.0, 9.5], "bonds_at_the_saddle": "C–H 1.44 Å", "log10_prefactor": 13.8}, {"step": "Rh(CH3C(O)CHC(CH2)O)* → Rh* + CH3C(O)CHC(CH2)O*", "rev-vdW-DF2": [0.36, 1.07, 2.0, 4.0, 5.3], "r²SCAN+rVV10": [0.38, 1.02, 2.5, 4.3, 5.7], "optB88-vdW": [0.37, 1.06, 2.1, 4.0, 5.4], "RPBE": [0.27, 1.01, 2.6, 4.5, 5.8], "bonds_at_the_saddle": "Rh–O 3.00 Å", "log10_prefactor": 13.3}, {"step": "acac* → CH3C(O)CHC(CH2)O* + H*", "values": "as above"}, {"step": "CH3C(O)CHC(CH2)O* → CH2C(O)CHC(CH2)O* + H*", "times": "3", "rev-vdW-DF2": [-0.23, 0.53, 8.3, 9.0, 9.6], "r²SCAN+rVV10": [-0.37, 0.48, 8.8, 9.4, 9.9], "optB88-vdW": [-0.19, 0.59, 7.7, 8.5, 9.2], "RPBE": [0.18, 0.84, 5.0, 6.4, 7.3], "bonds_at_the_saddle": "C–H 1.42 Å", "log10_prefactor": 13.7}, {"step": "CH2C(O)CHC(CH2)O* → CH2C(O)CHC(CH)O* + H*", "times": "3", "rev-vdW-DF2": [-0.08, 0.58, 8.1, 9.0, 9.6], "r²SCAN+rVV10": [-0.18, 0.55, 8.4, 9.3, 9.8], "optB88-vdW": [0.03, 0.69, 6.9, 8.0, 8.8], "RPBE": [0.11, 0.78, 6.0, 7.3, 8.1], "bonds_at_the_saddle": "C–H 1.61 Å", "log10_prefactor": 14.1}, {"step": "CH2C(O)CHC(CH)O* → CH2C(O)CHC(C)O* + H*", "times": "3", "rev-vdW-DF2": [-0.25, 0.59, 8.3, 9.2, 9.8], "r²SCAN+rVV10": [-0.29, 0.62, 8.0, 9.0, 9.6], "optB88-vdW": [-0.18, 0.69, 7.2, 8.3, 9.1], "RPBE": [-0.32, 0.57, 8.6, 9.4, 10.0], "bonds_at_the_saddle": "C–H 1.46 Å", "log10_prefactor": 14.4}, {"step": "CH2C(O)CHC(C)O* → CHC(O)CHC(C)O* + H*", "times": "3", "rev-vdW-DF2": [0.17, 0.86, 5.3, 6.6, 7.6], "r²SCAN+rVV10": [0.09, 0.85, 5.4, 6.7, 7.7], "optB88-vdW": [0.29, 0.99, 4.0, 5.6, 6.7], "RPBE": [0.39, 1.09, 2.9, 4.7, 6.0], "bonds_at_the_saddle": "C–H 1.61 Å", "log10_prefactor": 14.2}, {"step": "CHC(O)CHC(C)O* → CC(O)CHC(C)O* + H*", "times": "3", "rev-vdW-DF2": [-0.59, 0.54, 9.0, 9.8, 10.4], "r²SCAN+rVV10": [-0.66, 0.52, 9.1, 9.9, 10.4], "optB88-vdW": [-0.49, 0.62, 8.1, 9.0, 9.7], "RPBE": [-0.63, 0.51, 9.3, 10.0, 10.6], "bonds_at_the_saddle": "C–H 1.53 Å", "log10_prefactor": 14.5}, {"step": "CC(O)CHC(C)O* → CHC(C)O* + CCO*", "times": "3", "rev-vdW-DF2": [0.15, 1.38, 0.2, 2.7, 4.5], "r²SCAN+rVV10": [0.2, 1.6, -2.2, 0.8, 2.8], "optB88-vdW": [0.11, 1.29, 1.1, 3.5, 5.1], "RPBE": [-0.28, 1.0, 4.3, 6.1, 7.3], "bonds_at_the_saddle": "C–C 1.95 Å", "log10_prefactor": 14.8}, {"step": "CHC(C)O* → CCO* + CH*", "times": "3", "rev-vdW-DF2": [-0.44, 0.91, 4.3, 5.9, 7.1], "r²SCAN+rVV10": [-0.55, 0.96, 3.8, 5.5, 6.7], "optB88-vdW": [-0.31, 1.03, 3.0, 4.9, 6.2], "RPBE": [-0.28, 1.11, 2.2, 4.2, 5.6], "bonds_at_the_saddle": "C–C 1.88 Å", "log10_prefactor": 13.9}, {"step": "CCO* → CO* + C*", "times": "6", "rev-vdW-DF2": [-0.96, 0.45, 8.7, 9.5, 10.1], "r²SCAN+rVV10": [-1.08, 0.47, 8.5, 9.4, 10.0], "optB88-vdW": [-0.93, 0.45, 8.7, 9.5, 10.1], "RPBE": [-1.0, 0.44, 8.8, 9.6, 10.2], "bonds_at_the_saddle": "C–C 1.90 Å", "log10_prefactor": 13.5}, {"step": "CO* → CO(g)", "times": "6", "rev-vdW-DF2": [2.17, 2.17, -6.7, -2.8, -0.1], "r²SCAN+rVV10": [2.37, 2.37, -8.8, -4.5, -1.6], "optB88-vdW": [2.11, 2.11, -6.1, -2.3, 0.3], "RPBE": [1.76, 1.76, -2.3, 0.9, 3.0], "log10_prefactor": 16.3}, {"step": "CH* → C* + H*", "times": "3", "rev-vdW-DF2": [-0.16, 0.72, 6.8, 7.9, 8.7], "r²SCAN+rVV10": [-0.24, 0.72, 6.8, 7.9, 8.7], "optB88-vdW": [-0.09, 0.81, 5.8, 7.1, 8.0], "RPBE": [-0.11, 0.77, 6.2, 7.5, 8.3], "bonds_at_the_saddle": "C–H 1.37 Å", "log10_prefactor": 14.2}, {"step": "2 H* → H2*, with no saddle by assumption", "times": "21/2", "note": "Many starts of H2* fell apart as they relaxed on the learned potential PET-MAD, so the simulation lets it split and rejoin with no saddle, beside any path that has one. DFT didn't test that.", "reaction_energy_eV": {"rev-vdW-DF2": 0.54, "r²SCAN+rVV10": 0.6, "optB88-vdW": 0.52, "RPBE": 0.48}}, {"step": "H2* → H2(g)", "times": "21/2", "rev-vdW-DF2": [0.59, 0.59, 8.3, 9.3, 10.0], "r²SCAN+rVV10": [0.75, 0.75, 6.5, 7.8, 8.7], "optB88-vdW": [0.52, 0.52, 9.0, 9.8, 10.4], "RPBE": [0.38, 0.38, 10.5, 11.1, 11.5], "log10_prefactor": 14.4}, {"step": "Rh* → Rh(s)", "values": "as above"}]}, "by_thermodynamics": {"about": "Each reactant's most favourable overall reaction by itself or with the film, whatever its rate, among the calculated solids and this network's gases, by rev-vdW-DF2's free energy at 300 °C.", "Rh(acac)3": {"reaction": "Rh(acac)3(g) → Rh(s) + 27/4 C(s) + 3 CO2(g) + 21/4 CH4(g)", "electronic energy, and free energy at 200, 300 and 400 °C with each gas at 1 bar, in eV": {"rev-vdW-DF2": [-4.12, -9.22, -10.18, -11.11], "r²SCAN+rVV10": [-3.84, -8.94, -9.89, -10.83], "optB88-vdW": [-4.01, -9.11, -10.07, -11.0], "RPBE": [-4.95, -10.05, -11.01, -11.94]}, "agreement": "The functionals agree on the sign at 300 °C, where they differ by up to 1.12 eV, or 11% of its mean size."}, "CH3OH": {"reaction": "CH3OH(g) → 1/4 CO2(g) + 3/4 CH4(g) + 1/2 H2O(g)", "electronic energy, and free energy at 200, 300 and 400 °C with each gas at 1 bar, in eV": {"rev-vdW-DF2": [-0.68, -0.99, -1.04, -1.09], "r²SCAN+rVV10": [-0.7, -1.01, -1.06, -1.11], "optB88-vdW": [-0.68, -0.99, -1.04, -1.1], "RPBE": [-0.78, -1.09, -1.15, -1.2]}, "agreement": "The functionals agree on the sign at 300 °C, where they differ by up to 0.11 eV, or 10% of its mean size."}}, "decomposition_in_the_gas": {"method": "Single points in Gaussian bases in our DFT code, on PBE0-D3(BJ) structures, for the single steps that a search with the learned potential OrbMol-v2 found likeliest. Saddles have transition-state theory's rates, and bonds that break without one a ceiling, from rejoining at every collision. The rates are for 10 Pa of the vapour in 100 Pa of N2, and are forward ones alone, so less is lost where the products rejoin. Surfaces, chains and routes of several steps aren't counted, and can be far faster. Against 5 measured rates of silanes' and aluminium alkyls' eliminations at high pressure, the rates were off by a mean factor of 18.1 in ωB97M-V, 19.8 in PBE0-D3(BJ) and 86.0 in r²SCAN-D4. As free-energy barriers, in ωB97M-V, 8 differences between them of over 0.2 eV (0.68 on average) were 29% off, and 100% had the right sign. So ωB97M-V missed our pass mark (tenfold, with differences under 50% off and 85% right in sign). No transition metal's rate was checked, nor the slowing at low pressure. These rates aren't in the simulation.", "Rh(acac)3": {"fastest_at_400_°C": "Rh(acac)3 → Rh(acac)2 + acac", "log10 of a ceiling on the calculated channels' forward rate per second at 200, 300 and 400 °C": {"ωB97M-V": [-8.3, -3.0, 0.8], "PBE0-D3(BJ)": [-8.3, -2.9, 0.8], "r²SCAN-D4": [-11.1, -5.8, -1.7], "ωB97M(2)": [-11.8, -5.9, -1.7]}}, "CH3OH": {"fastest_at_400_°C": "CH3OH → CH3 + OH", "log10 of a ceiling on the calculated channels' forward rate per second at 200, 300 and 400 °C": {"ωB97M-V": [-27.2, -20.1, -15.0], "PBE0-D3(BJ)": [-26.3, -19.3, -14.4], "r²SCAN-D4": [-24.5, -17.9, -13.2], "ωB97M(2)": [-27.5, -20.3, -15.2], "CCSD(T)": [-26.8, -19.7, -14.8]}}}}, "simulated_growth": {"about": "Simulated every 25 °C. Growth is the metal's atoms a nm² in the last cycle, and counts from 0.15. It's unlimited, as in chemical vapour deposition, if it's over 30 or if a dose of the precursor by itself still deposits over a quarter as much after 200 to 1,900 s of it, on the shared steps, which lack any traps or routes that this cycle's add. That deposit may then still be changing, by tenfold or more. What one reactant deposits otherwise is named at about that share, and etching is a net loss of the metal. Such rates assume an endless supply of gas. Self-limited growth needn't be saturated, since the cycle may clear the residues that stop a reactant by itself. A window is where growth is self-limited, the metal's share of the deposit is within 9 at.% of the film's, the precursor doesn't go on depositing with its residues, and no foreign solid is named. One is named only if it's favoured at the end of every dose (in unlimited growth, of the precursor's), among the elements and the incomplete set of compounds, nearly all binary, that were calculated. The face also has to hold over one atom a nm² of each of its foreign elements, even if only in whole ligands, so a solid may be favoured within a window too. Of several, the one that gains most for each of its atoms is named, though another may be more stable. All four functionals put every checked deposition from a halide, a carbonyl or RuO4 too far uphill, by about half of its enthalpy's mean size, so a lack of growth, or etching, may be false even where they agree.", "doubt": "In the model all sites are alike, and each fragment and top has the best place that was found, so on this face every site can act as the step's edge, and the terraces have no paths of their own. The precursor's carbon has no sink in the model's main runs, so any that stays shuts the face, and limits the growth by assumption. A lack of deposition by the precursor alone, or a window's upper end, is therefore no sign that it's stable. In the other limit, if its carbon can also become graphite with no barrier, which may be too easy, the precursor alone first goes on depositing at 200 °C in rev-vdW-DF2. Only bare C atoms and chains become graphite, so any other fragments can jam the face, and delay that by over 100 K. Near or below the simulated amounts of C*, DFT's layers rebuild the face or react, so their saturation is unsure, and a real face may go on reacting.", "rev-vdW-DF2": {"outcomes": {"50 to 650 °C": "no growth of Rh, with solid C favoured"}, "°C": [100, 150, 200, 250, 300, 350, 400], "Rh in a cycle": [0, 0, 0, 0, 0, 0, 0], "Rh from the precursor alone, with no sink for its carbon": [0, 0, 0, 0, 0, 0, 0], "Rh from the precursor alone, if its residues can form solids, and its carbon graphite, with no barrier": [0, 0.0054, 0.21, 2.3, 20, 140, 690], "C left in broken ligands by its first dose": [12, 12, 9.3, 9.0, 9.2, 8.9, 8.5], "at_400_°C_where_the_cycles_give_no_growth": {"left_on_each_nm2": {"C*": 4.3, "C2*": 2.3}, "most_limiting_step": "The face is still slowly filling with C, of which the doses remove less than they bring."}}, "r²SCAN+rVV10": {"outcomes": {"50 to 650 °C": "no growth of Rh, with solid C favoured"}, "°C": [100, 150, 200, 250, 300, 350, 400], "Rh in a cycle": [0, 0, 0, 0, 0, 0, 0], "Rh from the precursor alone, with no sink for its carbon": [0, 0, 0, 0, 0, 0, 0], "Rh from the precursor alone, if its residues can form solids, and its carbon graphite, with no barrier": [0, 0, 0.02, 0.38, 6.3, 69, 460], "C left in broken ligands by its first dose": [13, 13, 11, 9.3, 9.4, 9.5, 9.5], "at_400_°C_where_the_cycles_give_no_growth": {"left_on_each_nm2": {"C*": 6.2, "C2*": 1.9}, "most_limiting_step": "The face is still slowly filling with C, of which the doses remove less than they bring."}}, "optB88-vdW": {"outcomes": {"50 to 650 °C": "no growth of Rh, with solid C favoured"}, "°C": [100, 150, 200, 250, 300, 350, 400], "Rh in a cycle": [0, 0, 0, 0, 0, 0, 0], "Rh from the precursor alone, with no sink for its carbon": [0, 0, 0, 0, 0, 0, 0], "Rh from the precursor alone, if its residues can form solids, and its carbon graphite, with no barrier": [0, 0.016, 0.3, 3.2, 31, 210, 1100], "C left in broken ligands by its first dose": [13, 12, 9.1, 9.0, 9.1, 8.8, 8.3], "at_400_°C_where_the_cycles_give_no_growth": {"left_on_each_nm2": {"C*": 3.8, "C2*": 2.3}, "most_limiting_step": "The face is still slowly filling with C, of which the doses remove less than they bring."}}, "RPBE": {"outcomes": {"50 to 650 °C": "no growth of Rh"}, "°C": [100, 150, 200, 250, 300, 350, 400], "Rh in a cycle": [0, 0, 0, 0, 0, 0, 0], "Rh from the precursor alone, with no sink for its carbon": [0, 0, 0, 0, 0, 0, 0], "Rh from the precursor alone, if its residues can form solids, and its carbon graphite, with no barrier": [0, 0, 0, 0, 0, 0, 0], "C left in broken ligands by its first dose": [0, 0, 0, 0, 0, 0, 0], "at_400_°C_where_the_cycles_give_no_growth": {"left_on_each_nm2": {"Rh*": 0.079}}}, "rev-vdW-DF2, if every adsorbate crowds every other": {"50 to 650 °C": "no growth of Rh, with solid C favoured"}}, "one_simulated_cycle": {"about": "Cycle 100 of rev-vdW-DF2's simulation at 400 °C, on each nm². Only the largest amounts are given.", "doses": [{"dose": "Rh(acac)3", "gases_given_off_less_taken_up": {}, "left_after_its_purge": {"C*": 4.3, "C2*": 2.3}}, {"dose": "CH3OH", "gases_given_off_less_taken_up": {"H2(g)": 34, "CH3OH(g)": -27, "HCHO(g)": 19, "CO(g)": 7.5}, "left_after_its_purge": {"C*": 4.3, "C2*": 2.3}}]}, "simulated_window_up_to_400_°C": {"rev-vdW-DF2": "none", "r²SCAN+rVV10": "none", "optB88-vdW": "none", "RPBE": "none", "agreement": "No functional has one.", "rev-vdW-DF2, if every adsorbate crowds every other": "none"}}